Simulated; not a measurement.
{"formula": "MgZn2N2", "space_group": "P-3m1", "property": "pair of antisites", "of": {"defect": "Mg and Zn on each other's sites", "charge": 0}, "method": {"name": "r²SCAN supercell, relaxed in a fixed cell", "program": "dft", "known_error": "It wasn't checked against measurement; in our tests larger cells changed it by up to 0.52 eV, and may change it by more where the two atoms aren't neighbours or leave their sites."}, "notes": ["Two nearby atoms of unlike elements, from among Mg and Zn, were exchanged in a supercell of 80 atoms that repeats every 10.5 Å, and all atoms were relaxed in the fixed cell.", "Only the neutral defect was calculated, though in a crystal with a gap a charged one may cost less."], "caution": "Some of these results are doubtful; see the notes after them.", "structure": {"cell": {"a": 3.309, "c": 5.73}, "sites": [["Mg", "1a", 0, 0, 0], ["Zn", "2d", "1/3", "2/3", 0.3476], ["N", "2d", "1/3", "2/3", 0.7665]], "relaxed_in": "r²SCAN", "starting_structure": "a calculated one from the Alexandria database"}, "values": {"energy_to_exchange_two_nearby_atoms_eV": 0.9}, "ground_state": {"method": "r²SCAN", "program": "dft", "energy_above_hull_meV_per_atom": 30, "magnetic_order": "none"}, "notes_on_the_results": {"notes": ["The pair is Mg–Zn (2.76 Å), whose exchange takes 0.90 eV.", "The mean distance to the atoms that were nearest to each site goes from 2.33 to 2.39 Å with Zn on Mg's site (6 N, which end at 2.09 to 2.73 Å) and from 2.02 to 2.05 Å with Mg on Zn's site (3 N). Those atoms are each site's nearest before the swap, and needn't be so afterwards.", "The crystal's gap in r²SCAN is 0.69 eV, and the swap leaves no level deep in it, and no free electrons or holes.", "One Mg lies 5.3 Å away, about as far as the supercell reaches, yet its bond to one N, which is 4.1 Å from the defect, goes from 2.33 to 2.49 Å. So the distortion may be that of the defect and its copies together, and a lone one's may differ. A learned potential (PET-OMat) gave DFT its first guess, and found no other low minimum by pushing the atoms around this pair, leaving aside any in which it goes back.", "The remaining notes are on the crystal's structure and ground state.", "At its size, the gap in r²SCAN is typically 20 to 40% too narrow, by our tests, and can be under half the real one."]}, "run_times": {"this_property": ["The learned potential PET-OMat, relaxations of a supercell with an antisite pair (80 atoms, 1 defect position): 36 s on 16 vCPUs (AMD EPYC).", "r²SCAN relaxation in a fixed cell, 2 runs (80 atoms, 16 k-points): 57 s (5 steps) and 59 s (7 steps) on 16 vCPUs (AMD EPYC).", "r²SCAN single point, 3 runs (80 atoms): from 59 s (16 k-points, spin-polarised) to 2.1 min (60 k-points) on 16 vCPUs (AMD EPYC), summing to 4.2 min.", "r²SCAN single point, 2 runs (5 atoms): 8 s (256 k-points) and 21 s (960 k-points) on 4 vCPUs (AMD EPYC).", "Together these used 1.8 vCPU-hours.", "Its runs, timed or not, include those on the perfect crystal."]}}